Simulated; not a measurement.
{"formula": "Ca2Pd2Sn", "space_group": "C2/c", "property": "Bader charges", "method": {"name": "r²SCAN, with Bader's analysis of the density", "program": "our DFT code", "known_error": "In our tests on over 100 crystals, our DFT code's and VASP's mean charges of an element differed by 0.01 e in the median, and by about 0.3 e at most, in perchlorates, where our DFT code's match a calculation with all the electrons."}, "notes": ["A Bader charge is not an oxidation state: in a salt it's usually smaller, and in an alloy it also counts how the atoms share the space.", "Our own script averages the atoms' charges, and gives any maximum of the density on a bond between two like atoms of a non-metal or metalloid to those atoms.", "Electrons between the atoms, as in an electride, count as an atom's unless the density has a maximum there.", "The values leave out spin–orbit coupling."], "caution": "The crystal's structure or ground state is in some doubt; see the notes after the results.", "values": {"mean_charges_e": {"Ca": 1.38, "Pd": -1.14, "Sn": -0.48}, "mean_basin_volumes_Å3": {"Ca": 14.6, "Pd": 27.2, "Sn": 30.6}}, "structure": {"cell": {"a": 10.001, "b": 5.687, "c": 8.258, "beta": 103.51}, "sites": [["Ca", "8f", 0.15, 0.1465, 0.1497], ["Pd", "8f", 0.131, 0.3654, 0.4973], ["Sn", "4e", 0, 0.6527, 0.25]], "relaxed_in": "r²SCAN", "starting_structure": "a calculated one, made by putting other elements into a structure from the Materials Project or the Crystallography Open Database and relaxing it with the learned potential PET-OMat"}, "ground_state": {"method": "r²SCAN", "program": "our DFT code", "energy_above_hull_meV_per_atom": 0, "magnetic_order": "none"}, "notes_on_the_results": {"notes": ["The remaining notes are on the crystal's structure and ground state.", "Learned potentials relaxed some other structures of this formula and put them higher, and DFT didn't calculate them, so one may still be lower."]}, "run_times": {"this_property": ["Our DFT code, r²SCAN single point with Bader charges (10 atoms, 405 k-points): 15 s on 16 vCPUs (AMD EPYC)."]}}